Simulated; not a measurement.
{"formula": "NbMn4Ru", "space_group": "F-43m", "property": "relaxed structure and formation energy", "method": {"name": "r²SCAN", "program": "dft", "known_error": "On magnetic metals in our tests, it missed measured formation enthalpies by 0.08 eV per atom and volumes by 2% on average. Its competing phases and elements may have used any of our builds. Put on one zero, their energies agreed within 0.13 meV per atom in nine of ten, but about one magnetic run in fifty ended in another state."}, "notes": ["A learned potential took the relaxation's first steps, and DFT finished it. No distortion of lower symmetry was looked for, except any that an order of spins or orbitals brings, so the crystal may be unstable against one.", "The hull is built from a list of measured and predicted phases of these elements, in the same method. Most of those were relaxed by a learned potential and then loosely by DFT, which in a few left the potential's cell as it was.", "In our tests the cohesive energies of 22 transition metals missed by 0.4 eV per atom on average, and a compound carries its elements' errors in proportion.", "The states at the Fermi level are averaged over about 0.1 eV.", "The formation energy is relative to bcc Nb, antiferromagnetic δ-Mn (lower in r²SCAN than its usual form) and hcp Ru.", "r²SCAN can give a metal moments that are too large, or that the real one lacks, and can choose the wrong order."], "caution": "Some of these results are doubtful; see the notes after them.", "structure": {"cell": {"a": 6.843}, "sites": [["Nb", "4a", 0, 0, 0], ["Mn", "16e", 0.6246, 0.6246, 0.6246], ["Ru", "4c", 0.25, 0.25, 0.25]], "relaxed_in": "r²SCAN", "before_relaxation": {"source": "a calculated one from the Alexandria database", "space_group": "F-43m", "cell": {"a": 6.693}, "sites": [["Nb", "4a", 0, 0, 0], ["Mn", "16e", 0.6255, 0.6255, 0.6255], ["Ru", "4c", 0.25, 0.25, 0.25]]}}, "values": {"formation_energy_eV_per_atom": 0.026, "energy_above_hull_meV_per_atom": 150, "cohesive_energy_eV_per_atom": 4.25, "band_gap_eV": 0.0, "states_at_fermi_level_per_eV_per_atom": 0.93, "unenhanced_sommerfeld_coefficient_mJ_per_K2_per_mol_of_atoms": 2.19, "density_g_per_cm3": 8.57, "volume_Å3_per_atom": 13.35, "magnetic_order": "antiferromagnetic", "kind_of_order_is_decided_in_this_method": true, "net_moment_μB_per_formula_unit": 0.0, "dimensions_of_bonding": 3, "is_polar": false, "nearest_neighbours_Å": {"Mn–Mn": 2.41, "Mn–Ru": 2.84, "Nb–Mn": 2.84}, "neighbours": {"Nb": "12 Mn at 2.84 Å and 4 Ru at 2.96 Å", "Mn": "6 Mn (3 at 2.41 and 3 at 2.43 Å), 3 Ru at 2.84 Å and 3 Nb at 2.84 Å [icosahedron]", "Ru": "12 Mn at 2.84 Å and 4 Nb at 2.96 Å"}, "lowest_mixture_of_other_formulas": [{"formula": "Nb2Mn3Ru", "space_group": "P6_3/mmc", "share_of_atoms": 0.5, "formation_energy_eV_per_atom": -0.147, "structure_is_from": "OQMD"}, {"formula": "Mn3Ru", "space_group": "P4/mmm", "share_of_atoms": 0.333, "formation_energy_eV_per_atom": -0.151, "structure_is_from": "our own calculations"}, {"formula": "Mn", "share_of_atoms": 0.167}], "energy_above_that_mixture_meV_per_atom": 150}, "notes_on_the_results": {"notes": ["Another structure of this formula, one from our own calculations in space group P-6m2, lies 28 meV per atom below the crystal. That structure has a formation energy of −0.002 eV per atom and 13.9 Å³ per atom, and is listed with 12 atoms in its primitive cell. On its own mesh of k-points, that structure's gap is zero in r²SCAN.", "In its magnetic order, a distortion strains the crystal by up to 2.1%, which is averaged out in the structure that is given."]}, "run_times": {"relaxation_and_ground_state": ["The learned potential PET-OMat, first guess at the structure, which DFT may not use (6 atoms): 10 s on 4 vCPUs (AMD EPYC).", "r²SCAN single point, 17 runs: from 7 s (6 atoms, 8×8×8 k-mesh, light settings) to 41 s (12 atoms, 256 k-points, spin-polarised, light settings) on 4 vCPUs (AMD EPYC), summing to 6.3 min.", "r²SCAN single point, 2 runs (12 atoms, spin-polarised): 14 s (256 k-points, light settings) and 30 s (500 k-points) on 16 vCPUs (AMD EPYC).", "r²SCAN relaxation (6 atoms, 8×8×8 k-mesh, spin-polarised, 6 steps): 21 s on 4 vCPUs (AMD EPYC).", "r²SCAN relaxation, 5 runs (spin-polarised): from 13 s (6 atoms, 8×8×8 k-mesh, 7 steps) to 37 s (12 atoms, 256 k-points, 8 steps) on 16 vCPUs (AMD EPYC), summing to 2.3 min.", "r²SCAN single point (6 atoms, 8×8×8 k-mesh, spin-polarised, light settings): 23 s on 4 vCPUs (AMD EPYC).", "r²SCAN single point with band energies (6 atoms, 10×10×10 k-mesh, bands at 433 k-points, spin-polarised): 23 s on 16 vCPUs (AMD EPYC).", "Together these used 83 vCPU-minutes."]}}